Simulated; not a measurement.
{"formula": "Lu2Fe12P7", "space_group": "P-6", "property": "magnetic ground state among collinear orders", "method": {"name": "r²SCAN", "program": "dft", "known_error": "On metals of V to Ni other than oxides and halides in our tests, it told rightly whether a magnet has a net moment or is an antiferromagnet in 82 of 96, made strong magnets' net moments 14% too large on average, and gave moments to 13 of 22 that have no magnetic order. Its competing phases and elements may have used any of our builds. Put on one zero, their energies agreed within 0.13 meV per atom in nine of ten, but about one magnetic run in fifty ended in another state."}, "notes": ["The moments are spins alone, and a site's is that within a sphere whose radius is about 0.4 of its atom's shortest bond.", "A label such as Fe1 counts that element's sites, in the structure's order.", "r²SCAN puts the magnetic metals Cr, Fe and Co too low in energy beside many of their compounds, so one that has been made can seem unstable, most of all where that element is among its competing phases.", "Plain r²SCAN's moments in the antiferromagnetic metals that we tested were about right where the measured ones are large, but 1 to 2 μB too high where those are about 2 μB or less. Plain r²SCAN also gives moments, small or large, to many metals that have no magnetic order."], "caution": "Some of these results are doubtful; see the notes after them.", "structure": {"cell": {"a": 9.195, "c": 3.523}, "sites": [["Lu", "1a", 0, 0, 0], ["Lu", "1d", "1/3", "2/3", 0.5], ["Fe", "3j", 0.0963, 0.3836, 0], ["Fe", "3j", 0.394, 0.2225, 0], ["Fe", "3k", 0.0583, 0.7698, 0.5], ["Fe", "3k", 0.5399, 0.115, 0.5], ["P", "1e", "2/3", "1/3", 0], ["P", "3j", 0.0775, 0.62, 0], ["P", "3k", 0.261, 0.055, 0.5]], "relaxed_in": "r²SCAN", "starting_structure": "a calculated one from the Materials Project"}, "values": {"magnetic_order": "antiferromagnetic", "kind_of_order_is_decided_in_this_method": true, "net_moment_μB_per_formula_unit": 0.0, "site_moments_μB": {"Fe1": [2.24, -2.24, 2.17, -2.17, 1.87, -1.87], "Fe2": [1.43, -1.43, 0.87, -0.87, 0.26, -0.26], "Fe3": [2.18, -2.18, 1.97, -1.97, 1.82, -1.82], "Fe4": [2.7, -2.7, 2.59, -2.59, 2.46, -2.46], "P3": [0.02, -0.02]}, "list_of_orders": [{"order": "the ground state's order (spins opposed in none of the Fe1–Fe3 pairs at 2.54 Å, 2/3 of the Fe2–Fe3 pairs at 2.58 Å, 1/3 of the Fe2–Fe4 pairs at 2.65 Å and 1/3 at 2.69 Å)", "energy_meV_per_magnetic_atom": -52}, {"order": "spins opposed in none of the Fe1–Fe3 pairs at 2.54 Å, all of the Fe2–Fe3 pairs at 2.58 Å, none of the Fe2–Fe4 pairs at 2.65 Å and none at 2.69 Å", "energy_meV_per_magnetic_atom": -40}, {"order": "spins opposed in none of the Fe1–Fe3 pairs at 2.54 Å, none of the Fe2–Fe3 pairs at 2.58 Å, all of the Fe2–Fe4 pairs at 2.65 Å and 1/3 at 2.69 Å", "energy_meV_per_magnetic_atom": -26}, {"order": "parallel spins on Fe1, Fe3 and Fe4 with Fe2 opposed", "energy_meV_per_magnetic_atom": 0}, {"order": "spins opposed in all of the Fe1–Fe3 pairs at 2.54 Å, all of the Fe2–Fe3 pairs at 2.58 Å, none of the Fe2–Fe4 pairs at 2.65 Å and none at 2.69 Å", "energy_meV_per_magnetic_atom": 21}]}, "ground_state": {"method": "r²SCAN", "program": "dft", "energy_above_hull_meV_per_atom": 27}, "notes_on_the_results": {"notes": ["By their coarse meshes of k-points, the list's energies can be several meV off.", "Spins are parallel out to 2.54 Å, and opposed in half of the Fe2–Fe3 pairs at 2.58 Å and in none of the Fe1–Fe2 pairs at 2.58 Å. That leaves out the Fe atoms with smaller moments.", "This is the lowest state found from 105 collinear starts. The list's distances and energies, per magnetic atom, are from rougher runs with fewer k-points, on one structure close to the final one. With the two compared states relaxed and with the full k-points, this state lies 41 meV per magnetic atom below the state whose large Fe spins are parallel. The list leaves out further states, from −26 up. The atoms that count as magnetic here are 11/12 of the Fe.", "By our own fit to the orders' energies, the couplings compete. So a non-collinear order, which this search leaves out, may be lower.", "In its magnetic order, a distortion strains the crystal by up to 0.4% and shifts atoms by up to 0.05 Å, which is averaged out in the structure that is given."]}}